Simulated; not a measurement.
{"fragment": "H2", "formula": "H2", "face": "Cu(111)", "about": "Part of a network of reactions for the thermal atomic layer deposition of Cu on itself. The slab was cut from the crystal at rev-vdW-DF2's lattice (a = 3.608 Å), and is 6.2 Å thick, with its lowest 50% of atoms held. In rev-vdW-DF2's tests of this slab with Cl, CO and an adatom, a finer k-mesh than the energies' moved an energy of adsorption by up to 0.02 eV (1.4%), a wider cell (where the site was the same) by 0.03 eV (2.2%), and more held layers by 0.04 eV (3.0%), where the percentages are of those energies' mean size.", "method": "Plane-wave PAW DFT. rev-vdW-DF2 made the structures and vibrations, from starts that learned potentials proposed, and r²SCAN+rVV10, optB88-vdW and RPBE are single points on those structures. optB88-vdW is close kin to rev-vdW-DF2, so their agreement shows little, and RPBE has no dispersion, so it binds large fragments too weakly. A star marks what is adsorbed. Each fragment is alone in its cell on a clean face, where a film that grows is crowded and rough. Energies are electronic, with no zero-point energy unless they say so. The slab is Cu64, with its lowest 32 atoms held, in a cell of 0.90 nm² by 22.5 Å, with a dipole correction. Its k-mesh is 2×2 shifted for structures and 4×4 shifted for energies, which are extrapolated from a Gaussian smearing of 0.2 eV. Each energy had a search for lower electronic states. rev-vdW-DF2's also tested for a magnet, and the other methods have spin only where it found one. Free molecules and solids were relaxed in rev-vdW-DF2 too, in cells and meshes of their own, and each method has one cutoff for them and the slab. Atoms count as bonded within 1.22 times the sum of their covalent radii plus 0.1 Å, and hollows of different stacking aren't told apart. Wavenumbers are with the slab held still, so by the reduced mass the stretch of a bond to one of its atoms is too low, by up to about half where that atom is much the lighter.", "search": "The learned potential PET-MAD relaxed 40 starts, which were made by bringing the free molecule down onto the face, and as that could put its centre on the slab, 24 more that were docked. It then tried 16 changes to the lowest. Another learned potential relaxed 48 more starts. DFT relaxed 4 of the proposed structures.", "known_errors": ["Against 9 binding energies of H, O and small molecules on Ru, Rh and Ir, derived from measurements, the mean absolute error was 0.33 eV (29% of the mean size) in rev-vdW-DF2, 0.49 (43%) in r²SCAN+rVV10, 0.33 (29%) in optB88-vdW and 0.29 (25%) in RPBE. In rev-vdW-DF2, all of them were too strong. RPBE's error is mostly that of NH₃ and two alkanes, which it binds too weakly or not at all. In rev-vdW-DF2, 7 differences between them of over 0.2 eV (0.61 on average) were 25% off, and 100% had the right sign. So rev-vdW-DF2 missed our pass mark (0.2 eV and 25%, with differences under 50% off and 85% right in sign). Trends between faces are barely tested. No measured case had a halogen, a precursor or a large ligand, or was on Mo or a compound.", "A random 75 early fragments were searched again, about three times as hard and from another seed. In rev-vdW-DF2 that found a state over 0.1 eV lower (3% of a mean formation energy) in 6 of them, by at most 0.8 eV. The larger ones among them had had about 50 to 65 starts on PET-MAD, where later ones have 112."], "adsorption_energy_eV": {"reaction": "H2(g) → H2*", "rev-vdW-DF2": -0.04, "r²SCAN+rVV10": -0.05, "optB88-vdW": -0.05, "RPBE": 0.02, "range": "0.07 eV, of values near zero (0.01 eV without RPBE)", "signs": "too near zero to tell"}, "desorption": {"about": "Whole, by detailed balance with an ideal gas, assuming that every collision sticks with no barrier, on 15 sites a nm². It may react sooner. The adsorbate's atoms vibrate harmonically on a rigid slab, with imaginary modes and those under 50 cm⁻¹ raised to that, which understates the entropy of what is loosely bound.", "°C": [200, 300, 400], "rev-vdW-DF2_zero_point_change_on_adsorbing_eV": 0.02, "unbound_at_this_structure_or_too_weakly_bound_for_a_rate_in": ["rev-vdW-DF2", "r²SCAN+rVV10", "optB88-vdW", "RPBE"]}, "in_rev-vdW-DF2": {"bonded": "no bond to the slab", "bonds_to_the_slab_Å": "none, and the nearest contact is 3.15 Å", "own_bonds_Å": {"H1–H2": 0.75}, "bader_charge_e": -0.01, "bader_charges_e": {"H1": -0.01, "H2": -0.0}, "work_function_eV": {"clean": 5.02, "with_it": 4.99}, "largest_move_of_a_slab_atom_Å": 0.01, "wavenumbers_cm-1": "76i 55 95 105 107 4266", "structure_Å": "H1 0.00 0.00 3.12; H2 0.04 0.06 3.86"}, "run_times": ["a search for a fragment's poses with the learned potential PET-MAD (66 atoms): 184 s on 16 vCPUs (AMD EPYC).", "relaxations with a learned potential, and not DFT (66 atoms): 3 s on one shared H100.", "rev-vdW-DF2 relaxation of a slab, 6 runs (64 to 66 atoms): 33 to 606 s each on 16 vCPUs (AMD EPYC, Intel Xeon).", "rev-vdW-DF2 single point on a slab, with a search for lower electronic states, 3 runs (64 to 66 atoms): 61 to 339 s each on 16 vCPUs (AMD EPYC, Intel Xeon).", "r²SCAN+rVV10 single point on a slab, with a search for lower electronic states, 2 runs (64 to 66 atoms): 156 to 317 s each on 16 vCPUs (AMD EPYC, Intel Xeon).", "optB88-vdW single point on a slab, with a search for lower electronic states, 2 runs (64 to 66 atoms): 51 to 80 s each on 16 vCPUs (AMD EPYC, Intel Xeon).", "RPBE single point on a slab, with a search for lower electronic states, 2 runs (64 to 66 atoms): 42 to 141 s each on 16 vCPUs (AMD EPYC, Intel Xeon).", "rev-vdW-DF2 force constants of an adsorbate by finite differences in the DFT code (66 atoms): 163 s on 16 vCPUs (AMD EPYC)."]}